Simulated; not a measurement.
{"formula": "Zr4C3", "space_group": "C2/m", "property": "orbital make-up of the electronic states", "method": {"name": "r²SCAN, with Löwdin's projections of the states", "program": "our DFT code", "known_error": "In our tests on 61 crystals, our DFT code and VASP agreed within 0.05 eV on a centre and 1 point on a share nine times in ten, but another choice of orbitals often changes a share by 10 to 60% of itself, and typically moves a centre by 0.1 eV, or by 0.3 for an early metal's d and 0.7 for a metal's p."}, "notes": ["Our DFT code projects the states on free atoms' orbitals, made orthogonal by Löwdin's method, and our own script averages over energy, so counts and shares are approximate.", "A shell's centre is the mean energy of the middle 80% of its filled states, over all its element's atoms, and its marks are the means around their 10% and 90% points. Its count includes its share of the bonds, so a formally empty shell has one too.", "Energies are from the Fermi level, and states are counted down to −17 eV. A shell may have gaps between its marks, so its centre is a mean and needn't be a level. Weight in a distant band can pull a mark far out, and the centre too.", "Densities of states are of both spins, and are converged to about 5%, except beside narrow peaks and in dips. Those at the Fermi level are averaged over about 0.1 eV, so beside a steep edge they take in its tail.", "The rest of the states lies in shells that aren't named, such as most elements' outer s, or in no orbital, as between the atoms. Most metals' empty p shells aren't projected on, so their neighbours' counts and shares take in part of that weight."], "structure": {"cell": {"a": 12.284, "b": 3.345, "c": 5.713, "beta": 117.31}, "sites": [["Zr", "4i", 0.1315, 0, 0.4598], ["Zr", "4i", 0.3724, 0, 0.0298], ["C", "2a", 0, 0, 0], ["C", "4i", 0.2597, 0, 0.2652]], "relaxed_in": "r²SCAN", "starting_structure": "a calculated one from the Alexandria database"}, "values": {"filled_shells": {"Zr 4d": {"electrons_per_atom": 2.8, "centre_eV": null, "lower_mark_eV": null, "upper_mark_eV": -0.5}, "C 2p": {"electrons_per_atom": 3.3, "centre_eV": -2.93, "lower_mark_eV": -4.4, "upper_mark_eV": -1.6}}, "states_at_the_fermi_level_per_eV_per_atom": 0.32, "mean_states_per_eV_per_atom_in_ranges_from_the_fermi_level": {"−1.5 to 0 eV": 0.4, "−0.3 to 0 eV": 0.27, "0 to 0.3 eV": 0.43, "0 to 1.5 eV": 0.35}, "shares_at_the_fermi_level_percent": {"Zr 4d": 76, "C 2p": 17, "the rest": 7}, "states_at_the_fermi_level_per_eV_per_atom_of_its_element": {"Zr 4d": 0.42, "C 2p": 0.12}}, "ground_state": {"method": "r²SCAN", "program": "our DFT code", "energy_above_hull_meV_per_atom": 116, "magnetic_order": "none"}, "notes_on_the_results": {"notes": ["Part of Zr 4d lies far down, among the s bands, which pull its lower mark down to −7.9 eV, and can pull its centre too, which comes out at −2.61 eV, so neither is given as a value.", "Within 1.5 eV of the Fermi level the density of states, per eV and atom and averaged over about 0.1 eV, is highest (0.77) at −0.60 eV. It stays above half of that from −0.97 to −0.33 eV. Within 1.5 eV of the Fermi level it is lowest (0.11) at −1.25 eV."]}, "run_times": {"this_property": ["Our DFT code, r²SCAN single point with density of states (7 atoms, 847 k-points, 5,733-point k-mesh for the density of states): 19 s on 16 vCPUs (AMD EPYC)."]}}